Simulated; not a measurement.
{"formula": "Mg4Ta2O9", "space_group": "P-3c1", "property": "a calculation that gave no result", "of": "the optical frequencies, with the atoms that move in each", "method": {"name": "lattice dynamics at Γ, starting from the crystal as relaxed in rev-vdW-DF2", "program": "VASP 6.6.1", "in_general": "The harmonic frequencies at the zone centre of the primitive cell are calculated in the ground state's own method and magnetic order, for a metal or an insulator. They leave out the longitudinal shift, anharmonicity and the rest of the zone, so they can't show that a crystal is stable. Against 15 or more crystals' measurements, r²SCAN's and HSE06's highest frequency was typically 2 or 3% off, more if soft. Our DFT code gives the force constants, or VASP the forces on displaced atoms, from which our own scripts take them. The scripts impose the crystal's symmetry and the acoustic sum rule, and find the modes."}, "notes": ["Its times may leave out other runs that it had begun."], "structure": {"cell": {"a": 5.181, "c": 14.086}, "sites": [["Mg", "4d", "1/3", "2/3", 0.0166], ["Mg", "4d", "1/3", "2/3", 0.309], ["Ta", "4c", 0, 0, 0.1427], ["O", "6f", 0.2886, 0, 0.25], ["O", "12g", 0.0286, 0.3469, 0.9154]], "relaxed_in": "rev-vdW-DF2", "starting_structure": "a measured one from the Crystallography Open Database"}, "notes_on_the_results": {"notes": ["VASP's energy converged, but its forces still moved by over 0.0005 eV/Å between restarts, which our script counted as an unconverged SCF. That test of ours is probably too strict here."]}, "run_times": {"this_calculation": ["VASP, rev-vdW-DF2 forces in one displaced cell for Γ phonons, with its SCF unconverged (30 atoms, 36 k-points): 19 min on 16 vCPUs (Intel Xeon)."]}}